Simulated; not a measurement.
{"formula": "SnAs2O7", "space_group": "P2_1/c", "property": "band gap under pressure", "method": {"name": "r²SCAN, from cells of slightly less and more volume with the shape and atoms relaxed, at 0 K", "program": "dft", "known_error": "In our tests of r²SCAN on nine mostly stiff crystals without moments, the gap's dE/d ln V was on average 1.0 eV from the measured one and its dE/dP 7 meV per GPa, though a soft crystal's error per GPa can be many times that."}, "notes": ["The slopes leave out spin–orbit coupling, which can change them.", "The remaining notes are on the crystal's structure and ground state.", "The gap in r²SCAN is typically 20 to 30% too narrow, by our tests."], "caution": "The crystal's structure or ground state is in some doubt; see the notes after the results.", "values": {"gap_slope_with_pressure_meV_per_GPa": 62.5, "gap_slope_with_log_volume_eV": -2.3, "least_direct_gap_slope_with_log_volume_eV": -2.3, "hydrostatic_bulk_modulus_GPa": 36.9}, "structure": {"cell": {"a": 5.163, "b": 13.093, "c": 9.683, "beta": 121.03}, "sites": [["Sn", "4e", 0.1447, 0.154, 0.3453], ["As", "4e", 0.262, 0.6868, 0.5647], ["As", "4e", 0.3745, 0.0159, 0.6918], ["O", "4e", 0.0497, 0.1801, 0.1166], ["O", "4e", 0.1415, 0.5303, 0.2484], ["O", "4e", 0.2009, 0.7468, 0.1926], ["O", "4e", 0.22, 0.1165, 0.5692], ["O", "4e", 0.3122, 0.5598, 0.6318], ["O", "4e", 0.4191, 0.2192, 0.9292], ["O", "4e", 0.4848, 0.5731, 0.1101]], "relaxed_in": "r²SCAN", "starting_structure": "a guess, made by putting other elements into another crystal's structure, and relaxing or resizing it with learned potentials"}, "ground_state": {"method": "r²SCAN", "program": "dft", "energy_above_hull_meV_per_atom": 0, "band_gap_eV": 3.59, "band_gap_with_spin_orbit_eV": 3.59, "magnetic_order": "none"}, "notes_on_the_results": {"notes": ["With 2% less and more volume (steps of 0.02 in ln V), and the shape and atoms relaxed, the pressure changes by +0.76 and −0.71 GPa, which is a bulk modulus of 36.9 GPa. Each 1% of volume changes a by 0.30%, b by 0.33% and c by 0.36%, and the angles too.", "The r²SCAN gap changes by +43 meV when squeezed and by −49 meV when stretched, so dE/d ln V is −2.30 eV and dE/dP is 62.5 meV per GPa.", "The gap stays direct, so the least direct gap has nearly the same slope.", "The remaining notes are on the crystal's structure and ground state.", "Learned potentials relaxed some other structures of this formula and put them higher, and DFT didn't calculate them, so one may still be lower."]}, "run_times": {"this_property": ["r²SCAN relaxation in a fixed cell, 7 runs (40 atoms, 72 k-points): from 38 s (7 steps) to 2.1 min (6 steps) on 16 vCPUs, summing to 9.0 min.", "r²SCAN single point with band energies, 3 runs (40 atoms, 24 k-points, bands at 33 k-points): 23 to 34 s each on 16 vCPUs (Intel Xeon), summing to 85 s.", "Together these used 2.8 vCPU-hours."]}}